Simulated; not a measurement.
{"formula": "La4Mn5Si4O22", "space_group": "C2/m", "property": "magnetic ground state among collinear orders", "method": {"name": "r²SCAN+U (U = 1.7 eV on Mn)", "program": "dft", "known_error": "On oxides and halides with a U in our tests, it told rightly whether a magnet has a net moment or is an antiferromagnet in 158 of 184, missed measured ordered moments by 0.3 μB on average, and gave an order to 10 of 11 that really have none. Its competing phases and elements may have used one too. Put on one zero, their energies agreed within 0.13 meV per atom in nine of ten, but about one magnetic run in fifty ended in another state."}, "notes": ["The moments are spins alone, and a site's is that within a sphere whose radius is about 0.4 of its atom's shortest bond.", "A label such as Mn1 counts that element's sites, in the structure's order.", "In our tests on oxides of divalent Mn or Ni, the gap in r²SCAN with a U was mostly too narrow, by up to 1.8 eV."], "caution": "Some of these results are doubtful; see the notes after them.", "structure": {"cell": {"a": 14.077, "b": 5.585, "c": 11.708, "beta": 114.3}, "sites": [["La", "4i", 0.2621, 0, 0.2392], ["La", "4i", 0.448, 0, 0.7521], ["Mn", "2a", 0, 0, 0], ["Mn", "4h", 0, 0.2478, 0.5], ["Mn", "4i", 0.2314, 0, 0.499], ["Si", "4i", 0.087, 0, 0.7626], ["Si", "4i", 0.3344, 0, 0.9502], ["O", "4i", 0.0027, 0, 0.82], ["O", "4i", 0.0824, 0, 0.4858], ["O", "4i", 0.2076, 0, 0.8651], ["O", "4i", 0.3637, 0, 0.0973], ["O", "4i", 0.4139, 0, 0.5121], ["O", "8j", 0.074, 0.2453, 0.6795], ["O", "8j", 0.1219, 0.2692, 0.0984], ["O", "8j", 0.2104, 0.2521, 0.3768]], "relaxed_in": "r²SCAN+U (U = 1.7 eV on Mn)", "starting_structure": "a calculated one from the Materials Project"}, "values": {"magnetic_order": "antiferromagnetic", "kind_of_order_is_decided_in_this_method": true, "net_moment_μB_per_formula_unit": 0.0, "site_moments_μB": {"Mn1": [4.23, -4.23], "Mn2": [2.53, -2.53], "Mn3": [3.29, -3.29]}, "list_of_orders": [{"order": "spins opposed in none of the Mn2–Mn2 pairs at 2.79 Å, all of the Mn3–Mn3 pairs at 2.85 Å, none of the Mn2–Mn3 pairs at 3.55 Å, all at 4.02 Å and all of the Mn1–Mn3 pairs at 5.39 Å", "energy_meV_per_magnetic_atom": -12.7}, {"order": "spins opposed in none of the Mn2–Mn2 pairs at 2.79 Å, all of the Mn3–Mn3 pairs at 2.85 Å, none of the Mn2–Mn3 pairs at 3.55 Å, all at 4.02 Å and none of the Mn1–Mn3 pairs at 5.39 Å", "energy_meV_per_magnetic_atom": -12.1}, {"order": "the ground state's order (spins opposed in none of the Mn2–Mn2 pairs at 2.79 Å, all of the Mn3–Mn3 pairs at 2.85 Å, all of the Mn2–Mn3 pairs at 3.55 Å, none at 4.02 Å and none of the Mn1–Mn3 pairs at 5.39 Å)", "energy_meV_per_magnetic_atom": -11.7}, {"order": "spins opposed in all of the Mn2–Mn2 pairs at 2.79 Å, all of the Mn3–Mn3 pairs at 2.85 Å, half of the Mn2–Mn3 pairs at 3.55 Å, half at 4.02 Å and none of the Mn1–Mn3 pairs at 5.39 Å", "energy_meV_per_magnetic_atom": -3.2}, {"order": "parallel spins", "energy_meV_per_magnetic_atom": 0}]}, "ground_state": {"method": "r²SCAN+U", "program": "dft", "energy_above_hull_meV_per_atom": 0}, "notes_on_the_results": {"notes": ["By their coarse meshes of k-points, the list's energies can be several meV off.", "Spins are parallel out to 2.82 Å, and opposed in all of the Mn3–Mn3 pairs at 2.84 Å and in all of the Mn2–Mn3 pairs at 3.54 Å.", "This is the lowest state found from 25 collinear starts. The list's distances and energies, per Mn, are from rougher runs with fewer k-points, on the structure relaxed from parallel spins. With the two compared states relaxed and with the full k-points, this state lies 14.2 meV per Mn below parallel spins. The order that is lowest in the list has no final run to set against this one, so the pattern of the opposed spins is in doubt. The list leaves out further states, from −11.1 up.", "The electrons with a U may settle in several states, and this is the lowest that a search found in this cell."]}}